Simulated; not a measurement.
{"formula": "La2Cu3GaSn4", "space_group": "P-4m2", "property": "electric field gradients and quadrupole couplings", "method": {"name": "r²SCAN", "program": "dft", "known_error": "In our tests on 74 crystals, 83 quadrupole couplings of various elements lay typically 10% from the measured ones, and within 25% four times in five, though small ones can be far off."}, "notes": ["The gradients are for atoms at rest. Vzz is the tensor's principal value of largest size. A coupling is the size of eQVzz/h, for the isotope's tabulated quadrupole moment Q (Stone, IAEA, INDC(NDS)-0833, 2021). A site's number counts its element's sites in the structure's order.", "Spin–orbit coupling is left out, which can move the gradients at and beside Sn. In our tests it moved some heavy elements' by next to nothing, and Bi's in Bi₂Se₃ by over half.", "The remaining notes are on the crystal's structure and ground state.", "r²SCAN puts grey tin, the reference for Sn, about 0.1 eV per atom too far below white tin, the metal (against the real difference in Mehl et al., arXiv:2010.07168). So a metal's formation energy can be about 0.1 eV too high for each Sn atom, as our fit to measured intermetallics also finds, with a wide scatter. That changes its energy above the hull only where elemental Sn is a competing phase."], "caution": "Some of these results are doubtful; see the notes after them.", "values": {"sites": {"La": {"Vzz_1e21_V_per_m2": 4.43, "asymmetry": 0.74, "isotope": "139La", "quadrupole_coupling_size_MHz": 22.1, "highest_NQR_line_MHz": 4.45}, "Cu1": {"Vzz_1e21_V_per_m2": -3.04, "asymmetry": 0.0, "Vzz_axis": "along c", "isotope": "63Cu", "quadrupole_coupling_size_MHz": 16.2, "highest_NQR_line_MHz": 8.08}, "Cu2": {"Vzz_1e21_V_per_m2": 0.75, "asymmetry": 0.45, "Vzz_axis": "at right angles to c", "isotope": "63Cu", "quadrupole_coupling_size_MHz": 3.97, "highest_NQR_line_MHz": 2.05}, "Ga": {"Vzz_1e21_V_per_m2": -5.13, "asymmetry": 0.0, "isotope": "69Ga", "quadrupole_coupling_size_MHz": 21.2, "highest_NQR_line_MHz": 10.6}, "Sn1": {"Vzz_1e21_V_per_m2": -17.1, "asymmetry": 0.0}, "Sn2": {"Vzz_1e21_V_per_m2": -19.7, "asymmetry": 0.0}, "Sn3": {"Vzz_1e21_V_per_m2": 9.35, "asymmetry": 0.53}}}, "structure": {"cell": {"a": 4.518, "c": 10.827}, "sites": [["La", "2g", 0, 0.5, 0.2474], ["Cu", "1a", 0, 0, 0], ["Cu", "2g", 0, 0.5, 0.6302], ["Ga", "1b", 0.5, 0.5, 0], ["Sn", "1c", 0.5, 0.5, 0.5], ["Sn", "1d", 0, 0, 0.5], ["Sn", "2g", 0, 0.5, 0.8633]], "relaxed_in": "r²SCAN", "starting_structure": "a calculated one from the Alexandria database"}, "ground_state": {"method": "r²SCAN", "program": "dft", "energy_above_hull_meV_per_atom": 32, "magnetic_order": "none"}, "notes_on_the_results": {"notes": ["At Cu2, a coarser mesh of k-points changes the gradient by 7%.", "By Löwdin's projections, Cu1's d orbitals hold 9.76 electrons, and dxy + dx²−y² − (dxz + dyz)/2 − dz² is +0.01, with z along the axis of Vzz; Cu2's d orbitals hold 9.74 electrons, and dxy + dx²−y² − (dxz + dyz)/2 − dz² is +0.01, with z along the axis of Vzz. These counts move charge from anions to cations, so they compare only between sites with like neighbours, and to about 0.03 electron. A positive imbalance makes Vzz more positive, but uneven p orbitals, which aren't counted, often outweigh it.", "At La, Ga, Sn1, Sn2 and Sn3, a coarser mesh of k-points may change the gradient by up to a quarter, or by 0.04 × 10²¹ V/m² where it is small."]}, "run_times": {"this_property": ["r²SCAN single point with electric field gradients (10 atoms, 1,800 k-points): 44 s on 16 vCPUs (AMD EPYC).", "r²SCAN single point with electric field gradients (10 atoms, 784 k-points): 65 s on 4 vCPUs (AMD EPYC).", "r²SCAN single point (10 atoms, 384 k-points): 50 s on 4 vCPUs (AMD EPYC).", "Together these used 19 vCPU-minutes."]}}